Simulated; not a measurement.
{"formula": "C14H10ClP", "space_group": "P2_1", "property": "band gap", "method": {"name": "HSE06, without phonons or spin–orbit coupling, but for the values that name the coupling", "program": "dft", "known_error": "In our tests on crystals of molecules or rare-gas atoms, HSE06's gap was 2 to 4.6 eV narrower than our G₀W₀'s and 3.8 narrower than one measured band gap, though 0.3 above one edge of absorption."}, "notes": ["Coordinates of k are in the reciprocal axes of the conventional cell."], "structure": {"cell": {"a": 8.275, "b": 5.994, "c": 11.56, "beta": 109.14}, "sites": [["C", "2a", 0.045, 0, 0.2788], ["C", "2a", 0.0703, 0.8402, 0.6052], ["C", "2a", 0.0957, 0.3504, 0.3903], ["C", "2a", 0.1193, 0.4885, 0.7149], ["C", "2a", 0.1424, 0.8296, 0.2306], ["C", "2a", 0.1516, 0.1824, 0.33], ["C", "2a", 0.1703, 0.8744, 0.014], ["C", "2a", 0.1768, 0.6617, 0.6581], ["C", "2a", 0.2033, 0.9369, 0.1346], ["C", "2a", 0.2462, 0.9971, 0.9424], ["C", "2a", 0.3084, 0.1203, 0.1841], ["C", "2a", 0.3265, 0.1487, 0.3176], ["C", "2a", 0.351, 0.1783, 0.9914], ["C", "2a", 0.3821, 0.2427, 0.1131], ["H", "2a", 0.0823, 0.6668, 0.2088], ["H", "2a", 0.0896, 0.7316, 0.9761], ["H", "2a", 0.116, 0.9711, 0.5589], ["H", "2a", 0.1799, 0.486, 0.4347], ["H", "2a", 0.2008, 0.3471, 0.7526], ["H", "2a", 0.2245, 0.9468, 0.8484], ["H", "2a", 0.3054, 0.6553, 0.6533], ["H", "2a", 0.4123, 0.27, 0.9363], ["H", "2a", 0.4256, 0.2615, 0.3713], ["H", "2a", 0.4637, 0.3843, 0.1506], ["P", "2a", 0.3341, 0.8525, 0.3759], ["Cl", "2a", 0.4628, 0.2047, 0.6682]], "relaxed_in": "r²SCAN+rVV10", "starting_structure": "a measured one from the Crystallography Open Database"}, "values": {"band_gap_eV": 4.3, "gap_type": "direct", "valence_top_at": "Γ", "conduction_bottom_at": "Γ", "least_direct_gap_eV": 4.3, "band_gap_with_spin_orbit_eV": 4.3}, "ground_state": {"method": "r²SCAN+rVV10", "program": "dft", "energy_above_hull_meV_per_atom": 185, "band_gap_eV": 3.53, "magnetic_order": "none"}, "notes_on_the_results": {"notes": ["The valence bands are as high at the zone-boundary point k = (0, 0, 0.5), to within 0.01 eV.", "Spin–orbit coupling doesn't change the gap in r²SCAN on this structure, and so is taken not to change HSE06's."]}, "run_times": {"this_property": ["HSE06 single point with band energies (52 atoms, 12 k-points, bands at 8 k-points): 27 s on 16 vCPUs (AMD EPYC).", "r²SCAN single point, 2 runs (52 atoms): 5 s (24 k-points) and 13 s (80 k-points) on 16 vCPUs (AMD EPYC).", "r²SCAN single point with band energies, 2 runs (52 atoms, 24 k-points): 9 s (bands at 21 k-points) and 53 s (bands at 53 k-points) on 16 vCPUs.", "r²SCAN+SOC single point with band energies (52 atoms, 24 k-points, with a search for the band edges over many further k-points): 5.7 min on 16 vCPUs (Intel Xeon).", "Together these used 2.0 vCPU-hours.", "Of these, the runs added for a study of the band edges with spin–orbit coupling (methods run: r²SCAN, r²SCAN+SOC) used 1.9 vCPU-hours.", "A calculation may also rest on runs that weren't added for it."]}}